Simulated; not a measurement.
{"formula": "LaHP2O7·3H2O", "space_group": "Aea2", "property": "one free layer's structure and bands, and the energy to peel it off the crystal", "method": {"name": "r²SCAN+rVV10, with HSE06 for the gap that is marked so", "program": "dft", "known_error": "In our tests its exfoliation energies lay within the wide scatter of measurements for three crystals and 35% under the one measurement for a fourth, the gaps of 11 monolayers were on average a fifth narrower than tunnelling spectra give on a substrate (which itself narrows them), and the ionisation energies of three dichalcogenides were within 0.15 eV of the usual values on a substrate, so that with the narrow gaps their affinities came out 0.4 to 0.6 eV too large, while wide-gap BN's ionisation energy was 1.5 eV too small. Those tests were all without HSE06."}, "notes": ["The layers touch through hydrogen atoms and may be held by hydrogen bonds, which hold none of the crystals in our tests.", "X lies along the layer's a, and Y along its b.", "The layer's values leave out spin–orbit coupling.", "The shortest contact between the crystal's layers is H–O.", "The layer was relaxed with about 14 Å of vacuum between its images, keeping its symmetry, and wasn't tested for distortions or unstable vibrations. Its cell is converged to about 0.3% by its stress, with any steps made between relaxations in fixed cells.", "The space group and the ground state are the bulk crystal's, as are the sizes of the errors in the later notes, though their warnings about the method hold for the layer too.", "The remaining notes are on the crystal's structure and ground state.", "The gap in r²SCAN+rVV10 is typically 20 to 30% too narrow, by our tests."], "caution": "Some of these results are doubtful; see the notes after them.", "structure": {"free_layer": {"layer_group_in_its_standard_setting": "pb2_1a", "cell": {"a": 6.839, "b": 13.499, "gamma": 90.0}, "columns": ["element", "x", "y", "height_Å"], "atoms": [["La", 0.4954, 0.9318, -0.777], ["La", 0.9954, 0.5682, -0.777], ["La", 0.4954, 0.4318, 0.777], ["La", 0.9954, 0.0682, 0.777], ["H", 0.3209, 0.2673, -3.817], ["H", 0.8209, 0.2327, -3.817], ["H", 0.1947, 0.5428, -3.453], ["H", 0.6947, 0.9572, -3.453], ["H", 0.3182, 0.8099, -3.271], ["H", 0.8182, 0.6901, -3.271], ["H", 0.3628, 0.5667, -2.505], ["H", 0.8628, 0.9333, -2.505], ["H", 0.4209, 0.4088, -2.383], ["H", 0.9209, 0.0912, -2.383], ["H", 0.1419, 0.0554, -2.318], ["H", 0.6419, 0.4446, -2.318], ["H", 0.1849, 0.7966, -2.038], ["H", 0.6849, 0.7034, -2.038], ["H", 0.1849, 0.2966, 2.038], ["H", 0.6849, 0.2034, 2.038], ["H", 0.1419, 0.5554, 2.318], ["H", 0.6419, 0.9446, 2.318], ["H", 0.4209, 0.9088, 2.383], ["H", 0.9209, 0.5912, 2.383], ["H", 0.3628, 0.0667, 2.505], ["H", 0.8628, 0.4333, 2.505], ["H", 0.3182, 0.31, 3.271], ["H", 0.8182, 0.19, 3.271], ["H", 0.1947, 0.0428, 3.453], ["H", 0.6947, 0.4572, 3.453], ["H", 0.3209, 0.7673, 3.817], ["H", 0.8209, 0.7327, 3.817], ["P", 0.0081, 0.3544, -3.027], ["P", 0.5081, 0.1456, -3.027], ["P", 0.0032, 0.3341, -0.233], ["P", 0.5032, 0.1659, -0.233], ["P", 0.0032, 0.8341, 0.233], ["P", 0.5032, 0.6659, 0.233], ["P", 0.0081, 0.8544, 3.027], ["P", 0.5081, 0.6456, 3.027], ["O", 0.3912, 0.2033, -4.088], ["O", 0.8912, 0.2967, -4.088], ["O", 0.2219, 0.3616, -3.379], ["O", 0.7218, 0.1384, -3.379], ["O", 0.2372, 0.5923, -2.816], ["O", 0.7372, 0.9077, -2.816], ["O", 0.4171, 0.0462, -2.699], ["O", 0.9171, 0.4538, -2.699], ["O", 0.2592, 0.846, -2.545], ["O", 0.7592, 0.654, -2.545], ["O", 0.0146, 0.0505, -1.879], ["O", 0.5146, 0.4496, -1.879], ["O", 0.4842, 0.2145, -1.692], ["O", 0.9842, 0.2855, -1.692], ["O", 0.0244, 0.7494, -0.731], ["O", 0.5243, 0.7506, -0.731], ["O", 0.1809, 0.4033, -0.285], ["O", 0.6809, 0.0967, -0.285], ["O", 0.3274, 0.0989, -0.003], ["O", 0.8274, 0.4011, -0.003], ["O", 0.3274, 0.5989, 0.003], ["O", 0.8274, 0.9011, 0.003], ["O", 0.1809, 0.9033, 0.285], ["O", 0.6809, 0.5967, 0.285], ["O", 0.0244, 0.2494, 0.731], ["O", 0.5243, 0.2506, 0.731], ["O", 0.4842, 0.7145, 1.692], ["O", 0.9842, 0.7855, 1.692], ["O", 0.0146, 0.5504, 1.879], ["O", 0.5146, 0.9496, 1.879], ["O", 0.2592, 0.346, 2.545], ["O", 0.7592, 0.154, 2.545], ["O", 0.4171, 0.5462, 2.699], ["O", 0.9171, 0.9538, 2.699], ["O", 0.2372, 0.0923, 2.816], ["O", 0.7372, 0.4077, 2.816], ["O", 0.2219, 0.8616, 3.379], ["O", 0.7218, 0.6384, 3.379], ["O", 0.3912, 0.7033, 4.088], ["O", 0.8912, 0.7967, 4.088]], "relaxed_in": "r²SCAN+rVV10"}, "bulk_crystal": {"cell": {"a": 13.551, "b": 18.192, "c": 6.769}, "sites": [["La", "8b", 0.0701, 0.2077, 0.0027], ["H", "8b", 0.0856, 0.3853, 0.0797], ["H", "8b", 0.0461, 0.3812, 0.861], ["H", "8b", 0.114, 0.0502, 0.772], ["H", "8b", 0.0848, 0.114, 0.6298], ["H", "8b", 0.1589, 0.0673, 0.2104], ["H", "8b", 0.2107, 0.1365, 0.2982], ["H", "8b", 0.2611, -0.0362, 0.2016], ["P", "8b", 0.1391, 0.4227, 0.503], ["P", "8b", 0.1648, 0.2694, 0.4958], ["O", "8b", 0.0386, 0.4039, 0.5808], ["O", "8b", 0.0451, 0.3566, 0.9891], ["O", "8b", 0.0968, 0.2559, 0.671], ["O", "8b", 0.0975, 0.273, 0.3146], ["O", "8b", 0.1178, 0.1034, 0.7545], ["O", "8b", 0.1412, 0.4505, 0.2918], ["O", "8b", 0.1478, 0.1182, 0.2499], ["O", "8b", 0.1933, 0.4782, 0.6424], ["O", "8b", 0.2097, 0.3517, 0.5196], ["O", "8b", 0.2475, 0.2201, 0.9792]], "relaxed_in": "r²SCAN+rVV10", "starting_structure": "a measured one from the Crystallography Open Database"}}, "values": {"exfoliation_energy_meV_per_Å2": 28.7, "exfoliation_energy_meV_per_atom": 33, "exfoliation_energy_without_relaxing_the_layer_meV_per_Å2": 44.2, "layer_band_gap_eV": 5.69, "layer_gap_is_direct": null, "layer_least_direct_gap_eV": 5.7, "layer_least_direct_gap_at": "a point 0.4 of the way from Γ to X", "layer_band_gap_hse06_eV": 6.93, "layer_ionisation_energy_eV": 7.62, "layer_electron_affinity_eV": 1.93, "layer_magnetic_order": "none", "layer_thickness_between_outermost_nuclei_Å": 8.18, "layer_strain_when_freed_percent": {"least": -0.4, "greatest": 1.0}, "layer_spacing_in_the_crystal_Å": 9.1, "shortest_contact_between_layers_Å": 1.75}, "ground_state": {"method": "r²SCAN+rVV10", "program": "dft", "energy_above_hull_meV_per_atom": 19, "magnetic_order": "none"}, "notes_on_the_results": {"notes": ["The layer changes its shape when it's freed, with atoms moving by up to 1.0 Å.", "The layer's gap comes out indirect, with its valence top at a point 0.6 of the way from Γ to X and its conduction bottom at Γ, but by under 0.1 eV, too little for the method to settle.", "In HSE06, by the DFT code, at the same positions and without spin–orbit coupling, the layer's gap is 6.93 eV, direct or nearly so. The crystal's gap in HSE06 is 7.15 eV."]}, "run_times": {"this_property": ["r²SCAN+rVV10 single point, 18 runs (80 atoms): from 21 s to 33 s (both of those: 24 k-points) on 16 vCPUs, summing to 7.4 min.", "r²SCAN+rVV10 relaxation in a fixed cell, 8 runs (80 atoms): from 56 s (8 k-points, cell with vacuum, 9 steps) to 95 s (24 k-points, 11 steps) on 16 vCPUs, summing to 9.2 min.", "r²SCAN+rVV10 single point with band energies, 2 runs (80 atoms, 8 k-points, cell with vacuum): 92 s (bands at 30 k-points) and 2.1 min (bands at 49 k-points) on 16 vCPUs (AMD EPYC).", "HSE06 single point with band energies (80 atoms, 4 k-points, bands at 2 k-points, cell with vacuum): 90 s on 32 vCPUs (AMD EPYC).", "HSE06 single point (80 atoms, 6 k-points): 27 s on 32 vCPUs (AMD EPYC).", "Together these used 6.4 vCPU-hours."]}}